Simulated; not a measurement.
{"formula": "HgCd2O3", "space_group": "R-3m", "property": "Seebeck coefficient against doping and temperature", "of": {"carriers": "electrons"}, "method": {"name": "Boltzmann equation at a constant relaxation time, on HSE06's bands with spin–orbit coupling, as our own script fitted them to its levels and r²SCAN's", "program": "The DFT code and BoltzTraP2 26.3.1", "known_error": "In our tests on 16 doped crystals with gaps under 1 eV in r²SCAN, it missed 66 measured coefficients by 20 μV/K in the median, and nine in ten by under 70."}, "notes": ["BoltzTraP2 interpolated the bands from 366 k-points that symmetry leaves distinct, and misses further points near the edges by about 2 meV.", "Each mass is that of one parabolic band with as many electrons and the same conductivity or Seebeck coefficient.", "The values without an axis are for grains of all orientations side by side.", "While one sign of carrier conducts, the coefficient depends on how the relaxation time changes with energy, and not on its length. The second set of values has scattering in proportion to the density of states, which in doped crystals missed measurements by more, nearly always falling short, and sometimes had the wrong sign.", "The highest power factor is sought among the dopings of 10¹⁷ to 10²¹ per cm³ that give the coefficient the carriers' own sign, and leave the Fermi level within 0.5 eV of the gap.", "Doping only moves the Fermi level in the static crystal's bands, which is crude at 10²¹ per cm³. Phonon drag and polarons are left out, and whether the crystal can be so doped or so heated isn't calculated.", "The remaining notes are on the crystal's structure and ground state.", "The gap of an oxide of Zn, Cd, In or tetravalent Sn in r²SCAN is often half the real one."], "caution": "Some of these results are doubtful; see the notes after them.", "structure": {"cell": {"a": 3.42, "c": 26.827}, "sites": [["Hg", "3a", 0, 0, 0], ["Cd", "6c", 0, 0, 0.2161], ["O", "3b", 0, 0, 0.5], ["O", "6c", 0, 0, 0.0736]], "relaxed_in": "r²SCAN", "starting_structure": "a calculated one from the Alexandria database"}, "values": {"net_doping_per_cm3": [1e+18, 1e+19, 1e+20, 1e+21], "seebeck_coefficient_microvolt_per_K": {"300 K": [-304, -129, -34, null], "600 K": [-394, -205, -67, null], "900 K": [-449, -256, -98, null]}, "seebeck_coefficient_with_scattering_by_density_of_states_microvolt_per_K": {"300 K": [-256, -92, -17, null], "600 K": [-343, -158, -36, null], "900 K": [-395, -204, -56, null]}, "seebeck_coefficient_by_axis_microvolt_per_K": {"a": {"300 K": [-304, -128, -34, null], "600 K": [-393, -204, -66, null], "900 K": [-447, -254, -96, null]}, "c": {"300 K": [-306, -130, -35, null], "600 K": [-396, -207, -69, null], "900 K": [-451, -258, -100, null]}}, "conductivity_over_relaxation_time_1e18_per_ohm_m_s": {"300 K": [0.12, 1.2, 10, null], "600 K": [0.12, 1.1, 10, null], "900 K": [0.11, 1.1, 9.9, null]}, "conductivity_over_relaxation_time_by_axis_1e18_per_ohm_m_s": {"a": {"300 K": [0.11, 1.1, 9.0, null], "600 K": [0.1, 1.0, 8.8, null], "900 K": [0.099, 0.97, 8.6, null]}, "c": {"300 K": [0.15, 1.4, 13, null], "600 K": [0.14, 1.4, 13, null], "900 K": [0.14, 1.4, 13, null]}}, "undoped_seebeck_coefficient_microvolt_per_K": {"900 K": -460}, "undoped_seebeck_coefficient_with_scattering_by_density_of_states_microvolt_per_K": {"900 K": -699}, "undoped_seebeck_coefficient_by_axis_microvolt_per_K": {"a": {"900 K": -392}, "c": {"900 K": -568}}, "undoped_conductivity_over_relaxation_time_1e18_per_ohm_m_s": {"900 K": 0.0037}, "undoped_conductivity_over_relaxation_time_by_axis_1e18_per_ohm_m_s": {"a": {"900 K": 0.0034}, "c": {"900 K": 0.0043}}, "undoped_carriers_of_each_sign_per_cm3": {"900 K": 2.8e+16}, "fermi_level_above_the_conduction_band_bottom_eV": {"300 K": [-0.02, 0.06, 0.31, null], "600 K": [-0.11, 0.03, 0.3, null], "900 K": [-0.21, -0.02, 0.29, null]}, "conductivity_mass_in_electron_masses": {"300 K": [0.23, 0.24, 0.27, null], "600 K": [0.24, 0.25, 0.28, null], "900 K": [0.25, 0.26, 0.28, null]}, "seebeck_mass_in_electron_masses": {"300 K": [0.23, 0.23, 0.25, null], "600 K": [0.23, 0.23, 0.25, null], "900 K": [0.24, 0.24, 0.25, null]}, "highest_power_factor_over_relaxation_time_1e10_W_per_m_K2_s": {"300 K": 2.0, "600 K": 5.4, "900 K": 9.9}, "doping_at_that_power_factor_per_cm3": {"300 K": 9e+18, "600 K": 3e+19, "900 K": 5e+19}, "seebeck_coefficient_at_that_power_factor_microvolt_per_K": {"300 K": -134, "600 K": -134, "900 K": -135}, "gap_of_these_bands_eV": 1.35}, "ground_state": {"method": "r²SCAN", "program": "dft", "energy_above_hull_meV_per_atom": 7, "magnetic_order": "none"}, "notes_on_the_results": {"notes": ["The bands are r²SCAN's, corrected by a fit to HSE06's own levels at 56 k-points. Near the edges the fit misses a point that is left out of it by about 2 meV, on average.", "The bands have a gap of 1.35 eV, against a gap of 0.46 eV in r²SCAN with spin–orbit coupling.", "Within 0.3 eV of their bottom, the conduction bands have minima at Γ (one valley).", "The undoped values hang on the gap, and the coefficient above all on the assumption that electrons and holes have the same relaxation time. At 900 K they hold only for a perfect crystal, since a real one's defects can outnumber so few carriers. At 900 K the coefficient can be tens of μV/K off, since the sums count no state over 18 kT from the Fermi level. At 300 and 600 K the gap is too wide for the sums to give them.", "A null Seebeck coefficient at one doping is where the Fermi level would lie over 0.5 eV beyond the gap, which wasn't calculated."]}, "run_times": {"this_property": ["r²SCAN+SOC single point with band energies, 5 runs (6 atoms, 242 k-points): from 5 s (bands at 36 k-points) to 11 s (bands at 100 k-points) on 16 vCPUs, summing to 37 s.", "r²SCAN+SOC single point with band energies, 2 runs (6 atoms, 242 k-points): 14 s (bands at 10 k-points) and 15 s (bands at 11 k-points) on 4 vCPUs (Intel Xeon 6975P-C).", "Gaussian-process model of a hybrid's correction to the bands, 3 runs: 1 to 2 s each on 4 vCPUs (AMD EPYC), summing to 5 s.", "HSE06+SOC single point with band energies, 2 runs (6 atoms, 50 k-points, light settings): 39 s (bands at 20 k-points) and 60 s (bands at 26 k-points) on 16 vCPUs (AMD EPYC).", "BoltzTraP2, band interpolation and Boltzmann transport (6 atoms, 5 bands, 366 irreducible k-points): 9 s on 4 vCPUs (AMD EPYC).", "BoltzTraP2, band interpolation and search for valleys (6 atoms, 5 bands, 366 irreducible k-points): 7 s on 4 vCPUs (AMD EPYC).", "Together these used 40 vCPU-minutes."]}}